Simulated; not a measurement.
{"fragment": "SiCl3", "formula": "SiCl3", "face": "Ru(0001)", "about": "Part of a network of reactions for the thermal atomic layer deposition of Ru on itself. The slab was cut from the crystal at rev-vdW-DF2's lattice (a = 2.711, c = 4.276 Å), and is 6.4 Å thick, with its lowest 50% of atoms held. In rev-vdW-DF2's tests of this slab with Cl, CO and an adatom, a finer k-mesh than the energies' moved an energy of adsorption by up to 0.01 eV (0.5%), a wider cell (where the site was the same) by 0.01 eV (0.6%), and more held layers by 0.07 eV (3.3%), where the percentages are of those energies' mean size.", "method": "Plane-wave PAW DFT. rev-vdW-DF2 made the structures and vibrations, from starts that learned potentials proposed, and r²SCAN+rVV10, optB88-vdW and RPBE are single points on those structures. optB88-vdW is close kin to rev-vdW-DF2, so their agreement shows little, and RPBE has no dispersion, so it binds large fragments too weakly. A star marks what is adsorbed. Each fragment is alone in its cell on a clean face, where a film that grows is crowded and rough. Energies are electronic, with no zero-point energy unless they say so. The slab is Ru64, with its lowest 32 atoms held, in a cell of 1.02 nm² by 22.5 Å, with a dipole correction. Its k-mesh is 2×2 shifted for structures and 3×3 shifted for energies, which are extrapolated from a Gaussian smearing of 0.2 eV. Each energy had a search for lower electronic states. rev-vdW-DF2's also tested for a magnet, and the other methods have spin only where it found one. Free molecules and solids were relaxed in rev-vdW-DF2 too, in cells and meshes of their own, and each method has one cutoff for them and the slab. Atoms count as bonded within 1.22 times the sum of their covalent radii plus 0.1 Å, and hollows of different stacking aren't told apart. Wavenumbers are with the slab held still, so by the reduced mass the stretch of a bond to one of its atoms is too low, by up to about half where that atom is much the lighter.", "search": "The learned potential PET-MAD relaxed 112 starts, which were made by docking it at random sites. It then tried 64 changes to the lowest. Another learned potential relaxed 144 more starts. DFT relaxed 4 of the proposed structures.", "known_errors": ["Against 9 binding energies of H, O and small molecules on Ru, Rh and Ir, derived from measurements, the mean absolute error was 0.33 eV (29% of the mean size) in rev-vdW-DF2, 0.49 (43%) in r²SCAN+rVV10, 0.33 (29%) in optB88-vdW and 0.29 (25%) in RPBE. In rev-vdW-DF2, all of them were too strong. RPBE's error is mostly that of NH₃ and two alkanes, which it binds too weakly or not at all. In rev-vdW-DF2, 7 differences between them of over 0.2 eV (0.61 on average) were 25% off, and 100% had the right sign. So rev-vdW-DF2 missed our pass mark (0.2 eV and 25%, with differences under 50% off and 85% right in sign). Trends between faces are barely tested. No measured case had a halogen, a precursor or a large ligand, or was on Mo or a compound.", "A random 75 early fragments were searched again, about three times as hard and from another seed. In rev-vdW-DF2 that found a state over 0.1 eV lower (3% of a mean formation energy) in 6 of them, by at most 0.8 eV. The larger ones among them had had about 50 to 65 starts on PET-MAD, where later ones have 112."], "first_starts_that_became_something_else_on_PET-MAD": {"SiCl2* + Cl*": 31, "SiCl* + 2 Cl*": 9, "3 Cl* + Si*": 4}, "formation_energy_eV": {"reaction": "3 HCl(g) + SiH4(g) → SiCl3* + 3.5 H2(g)", "rev-vdW-DF2": -4.46, "r²SCAN+rVV10": -4.83, "optB88-vdW": -4.48, "RPBE": -3.01, "range": "1.82 eV, 43% of their mean size (0.37 eV without RPBE)", "signs": "agree"}, "in_rev-vdW-DF2": {"bonded": "Cl to 1 Ru (×2); Si to 1 Ru", "bonds_to_the_slab_Å": {"Cl1–Ru(s)": [2.52], "Si2–Ru(s)": [2.3], "Cl3–Ru(s)": [2.52]}, "own_bonds_Å": {"Cl1–Si2": 2.21, "Si2–Cl3": 2.21, "Si2–Cl4": 2.07}, "bader_charge_e": -0.16, "bader_charges_e": {"Cl1": -0.63, "Si2": 1.83, "Cl3": -0.63, "Cl4": -0.72}, "work_function_eV": {"clean": 5.3, "with_it": 5.26}, "d_band_centre_of_the_bonded_atoms_when_clean_eV": -1.46, "largest_move_of_a_slab_atom_Å": 0.06, "wavenumbers_cm-1": "46 50 57 92 144 157 178 183 249 346 373 529", "poses_and_their_eV_above_it_on_the_structures_mesh": [["Cl to 1 Ru (×2); Si to 1 Ru", 0.0], ["Si to 1 Ru; Cl to 1 Ru (×2)", 0.0], ["Cl to 1 Ru (×2); Si to 3 Ru", 0.01]], "structure_Å": "Cl1 0.00 0.00 2.54; Si2 -0.45 2.13 2.19; Cl3 1.62 2.81 2.54; Cl4 -1.38 2.66 3.97; Ru(s) 0.26 0.11 0.04; Ru(s) -1.11 2.51 0.02; Ru(s) 1.66 2.53 0.04"}, "run_times": ["a search for a fragment's poses with the learned potential PET-MAD (68 atoms): 341 s on 16 vCPUs (Intel Xeon).", "relaxations with a learned potential, and not DFT (68 atoms): 12 s on one shared H100.", "rev-vdW-DF2 relaxation of a slab, 5 runs (64 to 68 atoms): 29 to 209 s each on 16 vCPUs (AMD EPYC, Intel Xeon).", "rev-vdW-DF2 single point on a slab, with a search for lower electronic states, 3 runs (64 to 68 atoms): 16 to 1,011 s each on 16 vCPUs (AMD EPYC, Intel Xeon).", "r²SCAN+rVV10 single point on a slab, with a search for lower electronic states, 2 runs (64 to 68 atoms): 121 to 130 s each on 16 vCPUs (AMD EPYC).", "optB88-vdW single point on a slab, with a search for lower electronic states, 2 runs (64 to 68 atoms): 32 to 130 s each on 16 vCPUs (AMD EPYC, Intel Xeon).", "RPBE single point on a slab, with a search for lower electronic states, 2 runs (64 to 68 atoms): 24 to 33 s each on 16 vCPUs (AMD EPYC).", "rev-vdW-DF2 force constants of an adsorbate by finite differences in the DFT code (68 atoms): 313 s on 16 vCPUs (AMD EPYC)."]}